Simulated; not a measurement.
{"formula": "C10H7BrN2", "space_group": "P2_1/c", "property": "spin–orbit splittings at the band edges", "method": {"name": "r²SCAN with spin–orbit coupling", "program": "dft", "known_error": "In our tests on 11 semiconductors with no atom heavier than tellurium, r²SCAN's split-off energies were typically 5% under the measured ones (in Carrier and Wei, arXiv:cond-mat/0403409), while its gaps are usually too narrow, and its spin splittings have had only one test against measurement (Sakano et al., arXiv:1205.3005)."}, "notes": ["The bands, and so the gap, were made self-consistent with spin–orbit coupling, with no atom moved.", "The crystal has an inversion, which with time reversal keeps every level twofold, so no band's spins are split.", "Coordinates of k are in the reciprocal axes of the conventional cell.", "The remaining notes are on the crystal's structure and ground state.", "In a crystal of molecules, the gap in r²SCAN+rVV10 was typically 35 to 45% narrower than by G₀W₀ in our tests."], "structure": {"cell": {"a": 8.308, "b": 10.783, "c": 9.85, "beta": 106.39}, "sites": [["C", "4e", 0.0434, 0.2127, 0.0611], ["C", "4e", 0.0384, 0.0973, 0.8695], ["C", "4e", 0.0565, 0.0217, 0.7595], ["C", "4e", 0.0804, 0.0133, 0.3501], ["C", "4e", 0.128, 0.637, 0.6384], ["C", "4e", 0.145, 0.1482, 0.9979], ["C", "4e", 0.2413, 0.5299, 0.8549], ["C", "4e", 0.2672, 0.6065, 0.7503], ["C", "4e", 0.331, 0.1356, 0.0594], ["C", "4e", 0.4247, 0.2087, 0.9831], ["H", "4e", 0.0635, 0.0731, 0.4332], ["H", "4e", 0.0761, 0.2386, 0.6608], ["H", "4e", 0.2185, 0.7493, 0.5003], ["H", "4e", 0.3461, 0.5029, 0.9431], ["H", "4e", 0.368, 0.1663, 0.1699], ["H", "4e", 0.3718, 0.0391, 0.0593], ["H", "4e", 0.3908, 0.6406, 0.7535], ["N", "4e", 0.1194, 0.7061, 0.5201], ["N", "4e", 0.4973, 0.2323, 0.422], ["Br", "4e", 0.2726, 0.5329, 0.2529]], "relaxed_in": "r²SCAN+rVV10", "starting_structure": "a measured one from the Crystallography Open Database"}, "values": {"r²SCAN_gap_without_the_coupling_eV": 3.32, "r²SCAN_gap_with_the_coupling_eV": 3.32, "valence_top_at": "zone-boundary point k = (0, 0.5, 0.5)", "conduction_bottom_at": "Γ", "valence_spin_splitting_meV": 0, "valence_spin_splitting_coefficient_α_eV_Å": 0, "conduction_spin_splitting_meV": 0, "conduction_spin_splitting_coefficient_α_eV_Å": 0}, "ground_state": {"method": "r²SCAN+rVV10", "program": "dft", "energy_above_hull_meV_per_atom": 294, "magnetic_order": "none"}, "notes_on_the_results": {"notes": ["Without the coupling, neither edge is a threefold level that lies clear of the other bands, so no split-off energy is given.", "The remaining notes are on the crystal's structure and ground state.", "Its volume ends 7% smaller than in the measured structure from which it began. The calculation leaves out thermal and zero-point expansion."]}, "run_times": {"this_property": ["r²SCAN single point, 2 runs (80 atoms): 13 s (16 k-points) and 28 s (48 k-points) on 16 vCPUs (Intel Xeon).", "r²SCAN single point with band energies, 2 runs (80 atoms, 16 k-points): 22 s (bands at 20 k-points) and 51 s (bands at 57 k-points) on 16 vCPUs (Intel Xeon).", "r²SCAN+SOC single point with band energies (80 atoms, 16 k-points, with a search for the band edges over many further k-points): 74 s on 16 vCPUs (Intel Xeon).", "Together these used 50 vCPU-minutes."]}}